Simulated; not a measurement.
{"formula": "AgC2N3", "space_group": "P3_121", "property": "lattice thermal conductivity", "of": {"temperature_K": 300}, "method": {"name": "the phonons' Boltzmann equation with three-phonon, four-phonon and isotope scattering, and wave-like tunnelling between branches, on forces from r²SCAN+rVV10", "program": "The DFT code, phono3py 4.13 and FourPhonon 1.3, with our own scripts for the force constants", "known_error": "In our tests near 300 K, some in PBEsol, crystals that were too anharmonic for this method or had imaginary modes came out at 0.3 to 4 times the measured value."}, "notes": ["The crystal is taken as perfectly ordered, and any mixing of its elements on one kind of site, as in a solid solution, would usually lower the conductivity, and greatly if their masses differ widely.", "An element's sites are numbered in the order in which the structure lists them.", "Wavevectors q are in the reciprocal axes of the conventional cell.", "The remaining notes are on the crystal's structure and ground state.", "The gap in r²SCAN+rVV10 is typically 20 to 30% too narrow, by our tests."], "caution": "Some of these results are doubtful; see the notes after them.", "structure": {"cell": {"a": 3.415, "c": 23.8}, "sites": [["Ag", "3a", 0.3317, 0, "1/3"], ["C", "6c", 0.0747, 0.492, 0.214], ["N", "3b", 0.2866, 0, "5/6"], ["N", "6c", 0.1435, 0.6335, 0.2598]], "relaxed_in": "r²SCAN+rVV10", "starting_structure": "a calculated one from the Materials Project"}, "values": {"conductivity_W_per_m_K": null}, "ground_state": {"method": "r²SCAN+rVV10", "program": "dft", "energy_above_hull_meV_per_atom": 411, "magnetic_order": "none"}, "notes_on_the_results": {"notes": ["The conductivity isn't settled, since the calculation gives its phonons a mean width of 34.4% of their frequencies, counting none as over 100%, which is too wide for the method, whose limit is 8%. That width may be the method's error, since the crystal has stiff bonds, with phonons up to 2379 cm⁻¹, and where such bonds swing, as in a molecular ion, this method can overstate four-phonon scattering. Without four-phonon scattering, whose calculated rates are unsure once they are so high, the mean width would be 7.4%. The fitted force constants give no imaginary phonon.", "Much of the heat would pass by tunnelling between modes, which this method overestimates in a crystal of weakly bound layers, chains or molecules. The solution itself came to 1.29 W/(m K), as a mean over directions. That and the figures below may be far off, and count as no values. In our tests, crystals that were too anharmonic mostly came out at 0.4 to 0.9 times their measured conductivities, but CuI at 4 times. The force constants were fitted to the forces in 78 randomly displaced supercells, with Born charges found by perturbation theory with r²SCAN.", "By direction, the solution came to 0.41 W/(m K) in the plane of a and b, and 3.04 along c. The lowest isn't settled, since much of it is tunnelling between modes, which this method overestimates across weakly bound layers or chains.", "The heat capacity is 2.09 MJ/(m³ K). In displacements as large as classical thermal motion's, the cubic forces are 16% of the harmonic ones. The strongest bonds set that figure, which says little of a loosely held atom. Over all the modes, most of which carry little heat, the phonons' widths are on average 34.4% of their frequencies, and would be 7.4% without four-phonon scattering. Four-phonon collisions make 48% of the scattering of those that carry the heat.", "Half of the heat is carried by phonons below 70 cm⁻¹, and nine tenths below 310, in a spectrum that reaches 2379 and whose widest gap runs from 1478 to 2238. Half is carried by free paths of over 0.93 nm, in modes that hold 8.4% of the heat capacity. Half is carried by phonons that are faster than 2.1 km/s, and half by those that live longer than 0.47 ps. These medians follow whichever modes still carry the heat, so more scattering can raise them.", "By frequency, in steps of 50 cm⁻¹ from zero, the shares of the heat are 31, 30, 6, 5, 1, 16 and 9%, with 1% above 350. By branch, counted from the lowest at each wavevector, the first 6 carry 5, 6, 4, 6, 3 and 1%, and the other 48 together 75%.", "These are the 8 modes with the largest shares of the heat on this mesh of 363 wavevectors, each with its number of equivalent wavevectors, its frequency, speed and lifetime, and their joint share: branch 2 at q = (1/11, 0, 0), ×6, 15 cm⁻¹, 1.2 km/s, 5.3 ps, 1.4%; branch 8 at q = (3/11, 3/11, 1/3), ×12, 73 cm⁻¹, 4.3 km/s, 0.46 ps, 1.4%; branch 2 at q = (0, 1/11, 1/3), ×6, 17 cm⁻¹, 1.7 km/s, 3.4 ps, 1.4%; branch 8 at q = (4/11, 2/11, 1/3), ×12, 72 cm⁻¹, 4.0 km/s, 0.48 ps, 1.3%; branch 8 at q = (3/11, 2/11, 1/3), ×12, 70 cm⁻¹, 3.7 km/s, 0.52 ps, 1.2%; branch 8 at q = (2/11, 4/11, 1/3), ×12, 72 cm⁻¹, 3.9 km/s, 0.47 ps, 1.2%; branch 7 at q = (3/11, 3/11, 1/3), ×12, 54 cm⁻¹, 2.5 km/s, 1.1 ps, 1.1%; branch 8 at q = (4/11, 3/11, 1/3), ×12, 74 cm⁻¹, 4.5 km/s, 0.32 ps, 1.1%. The modes nearest Γ also stand for the longer waves that the mesh misses, so their shares, and those of the lowest frequencies, depend on the mesh. The four-phonon rates are sampled at random, so the lifetime and share of a mode that is scattered mostly that way can be far off.", "It would be 51% higher without four-phonon scattering, 1% higher with one isotope of each element, and the same by relaxation times, which treat every collision as resisting the flow. Tunnelling between modes gives 71% of it, or 0.91 W/(m K), which is left out of the shares of the heat above. In grains of 100 nm, whose walls scatter every phonon, it is 1.28 W/(m K), or 99% as much. Of the heat in those grains, tunnelling aside, half is carried below 70 cm⁻¹ and nine tenths below 310, and the lowest three branches carry 15%. Tunnelling isn't calculated again for the mean values without four-phonon scattering, with one isotope of each element and in grains, but is held at 0.91 W/(m K).", "By the fitted force constants, the lowest optical mode at Γ is 15 cm⁻¹, moving the atoms mostly perpendicular to c, with 46% of its kinetic energy on Ag, 35% on N (18% on N2 and 17% on N1) and 19% on C; and the lowest mode of the waves that double the cell, at A, is 7 cm⁻¹, moving the atoms mostly perpendicular to c, with 60% of its kinetic energy on Ag, 25% on N (17% on N2) and 14% on C. Under 40 cm⁻¹ the fit can be off by tens of cm⁻¹, and can hide a weak instability.", "At 300 K its phonons are strongly damped. Heat then also shifts their frequencies, which is left out, and can change the value by a third or more. The widths and the four-phonon share may be too high, and the conductivity too low, since the crystal has stiff bonds, with phonons up to 2379 cm⁻¹, and where such bonds swing, as in a molecular ion, this method can overstate four-phonon scattering.", "In its harmonic spectrum, by frozen waves, a mode at Γ or on the zone's boundary is too soft, beside the calculation's noise, to be sure of its frequency or that it's real."]}, "run_times": {"this_property": ["Drawing of randomly displaced supercells: 2 s on 4 vCPUs (Intel Xeon).", "r²SCAN+rVV10 single point, 72 runs: from 8 s (72 atoms, 4 k-points) to 22 s (90 atoms, 6 k-points) on 16 vCPUs (AMD EPYC), summing to 16 min.", "r²SCAN+rVV10 single point, 10 runs (54 atoms, 4 k-points): 13 to 30 s each on 4 vCPUs (AMD EPYC), summing to 4.3 min.", "r²SCAN DFPT permittivity and Born charges with their ground state (18 atoms, 49 k-points, further k-points of its own for the field's response): 18 s on 16 vCPUs (AMD EPYC).", "phono3py and FourPhonon, phonon Boltzmann transport with three-phonon scattering and randomly sampled four-phonon processes, after a fit of force constants to given forces (18 atoms, 363 three-phonon q-points): 3.9 min on 16 vCPUs (Intel Xeon).", "Together these used 5.7 vCPU-hours."]}}